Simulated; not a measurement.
{"formula": "InGaVF6", "space_group": "P312", "property": "Bader charges", "method": {"name": "r²SCAN+U (U = 1 eV on V), with Bader's analysis of the density", "program": "our DFT code", "known_error": "In our tests on over 100 crystals, our DFT code's and VASP's mean charges of an element differed by 0.01 e in the median, and by about 0.3 e at most, in perchlorates, where our DFT code's match a calculation with all the electrons."}, "notes": ["A Bader charge is not an oxidation state: in a salt it's usually smaller, and in an alloy it also counts how the atoms share the space.", "Our own script averages the atoms' charges, and gives any maximum of the density on a bond between two like atoms of a non-metal or metalloid to those atoms.", "The remaining notes are on the crystal's structure and ground state.", "In our tests on five chlorides and bromides, the gap in r²SCAN with a U was up to 1.5 eV too narrow. We have tested no fluoride, whose gap may be several eV too narrow.", "r²SCAN+U can choose the wrong magnetic order, or give one to a crystal that really has none."], "caution": "The crystal's structure or ground state is in some doubt; see the notes after the results.", "structure": {"cell": {"a": 5.356, "c": 5.915}, "sites": [["In", "1a", 0, 0, 0], ["Ga", "1d", "1/3", "2/3", 0.5], ["V", "1f", "2/3", "1/3", 0.5], ["F", "6l", 0.0262, 0.384, 0.3212]], "relaxed_in": "r²SCAN+U (U = 1 eV on V)", "starting_structure": "a calculated one from the Alexandria database"}, "values": {"mean_charges_e": {"In": 0.99, "Ga": 2.18, "V": 1.62, "F": -0.8}, "mean_basin_volumes_Å3": {"In": 31.0, "Ga": 6.6, "V": 11.0, "F": 15.6}}, "ground_state": {"method": "r²SCAN+U", "program": "our DFT code", "energy_above_hull_meV_per_atom": 40, "magnetic_order": "antiferromagnetic", "kind_of_order_is_decided_in_this_method": false}, "notes_on_the_results": {"notes": ["The basins leave out 3% of the cell, where the density is under 0.001 electrons per bohr³.", "The remaining notes are on the crystal's structure and ground state.", "The magnetic order is undecided, since the lowest states are too close to rank with confidence.", "The gap depends on the order: in r²SCAN+U and on the same k-points, another state, with a net moment of 3.0 μB per formula unit, has a gap that is 0.07 eV narrower."]}, "run_times": {"this_property": ["Our DFT code, r²SCAN+U single point with Bader charges (18 atoms, 192 k-points, spin-polarised): 35 s on 16 vCPUs (AMD EPYC)."]}}